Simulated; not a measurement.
{"formula": "SrAl2Cl8", "space_group": "I4_1/acd", "property": "electric field gradients and quadrupole couplings", "method": {"name": "r²SCAN+rVV10", "program": "dft", "known_error": "In our tests on 74 crystals, 83 quadrupole couplings of various elements lay typically 10% from the measured ones, and within 25% four times in five, though small ones can be far off."}, "notes": ["The gradients are for atoms at rest. Vzz is the tensor's principal value of largest size. A coupling is the size of eQVzz/h, for the isotope's tabulated quadrupole moment Q (Stone, IAEA, INDC(NDS)-0833, 2021). A site's number counts its element's sites in the structure's order.", "The remaining notes are on the crystal's structure and ground state.", "A real form can lie above another if it is made at high pressure or temperature. DFT can also misrank two forms, as r²SCAN puts rutile above anatase, and hcp Co above bcc.", "The gap of a halide in r²SCAN+rVV10 is typically 25 to 35% too narrow, by our tests."], "values": {"sites": {"Sr": {"Vzz_1e21_V_per_m2": -1.17, "asymmetry": 0.07, "isotope": "87Sr", "quadrupole_coupling_size_MHz": 8.6, "highest_NQR_line_MHz": 1.43}, "Al": {"Vzz_1e21_V_per_m2": -0.82, "asymmetry": 0.08, "isotope": "27Al", "quadrupole_coupling_size_MHz": 2.92, "highest_NQR_line_MHz": 0.874}, "Cl1": {"Vzz_1e21_V_per_m2": 10.2, "asymmetry": 0.4, "Vzz_axis": "towards a neighbouring Al", "isotope": "35Cl", "quadrupole_coupling_size_MHz": 20.2, "highest_NQR_line_MHz": 10.4}, "Cl2": {"Vzz_1e21_V_per_m2": 10.4, "asymmetry": 0.37, "Vzz_axis": "towards a neighbouring Al", "isotope": "35Cl", "quadrupole_coupling_size_MHz": 20.5, "highest_NQR_line_MHz": 10.5}}}, "structure": {"origin_choice": 2, "cell": {"a": 11.23, "c": 20.576}, "sites": [["Sr", "8b", 0, 0.25, 0.125], ["Al", "16e", 0.0346, 0, 0.25], ["Cl", "32g", 0.0708, 0.0064, 0.8365], ["Cl", "32g", 0.0931, 0.1085, 0.0124]], "relaxed_in": "r²SCAN+rVV10", "starting_structure": "a calculated one from the Materials Project"}, "ground_state": {"method": "r²SCAN+rVV10", "program": "dft", "energy_above_hull_meV_per_atom": 11, "magnetic_order": "none"}, "notes_on_the_results": {"notes": ["By Löwdin's projections, Cl1's p orbital along the axis of Vzz holds 1.70 electrons, and the two across it 1.88 each on average; Cl2's p orbital along the axis of Vzz holds 1.69 electrons, and the two across it 1.88 each on average. These counts move charge from anions to cations, so they compare only between sites with like neighbours, and to about 0.03 electron. In our tests an imbalance of under 0.2 electron followed the gradient poorly.", "The remaining notes are on the crystal's structure and ground state.", "The crystal lies 11 meV per atom above another structure of this formula, one from the Materials Project in space group P2/c."]}, "run_times": {"this_property": ["r²SCAN+rVV10 single point with electric field gradients (44 atoms, 32 k-points): 24 s on 16 vCPUs (AMD EPYC).", "r²SCAN+rVV10 single point (44 atoms, 32 k-points): 32 s on 16 vCPUs (AMD EPYC).", "Together these used 15 vCPU-minutes."]}}